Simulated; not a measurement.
{"formula": "VCr3Mn2", "space_group": "Cm", "property": "magnetic ground state among collinear orders", "method": {"name": "r²SCAN", "program": "dft", "known_error": "On metals of V to Ni other than oxides and halides in our tests, it told rightly whether a magnet has a net moment or is an antiferromagnet in 82 of 96, made strong magnets' net moments 14% too large on average, and gave moments to 13 of 22 that have no magnetic order. Its competing phases and elements may have used any of our builds. Put on one zero, their energies agreed within 0.13 meV per atom in nine of ten, but about one magnetic run in fifty ended in another state."}, "notes": ["The moments are spins alone, and a site's is that within a sphere whose radius is about 0.4 of its atom's shortest bond.", "A label such as Cr1 counts that element's sites, in the structure's order.", "r²SCAN puts the magnetic metals Cr, Fe and Co too low in energy beside many of their compounds, so one that has been made can seem unstable, most of all where that element is among its competing phases.", "Plain r²SCAN's moments in the antiferromagnetic metals that we tested were about right where the measured ones are large, but 1 to 2 μB too high where those are about 2 μB or less. Plain r²SCAN also gives moments, small or large, to many metals that have no magnetic order.", "r²SCAN's large moments on Cr or Mn made several metals' volumes over 5% too large in our tests."], "caution": "Some of these results are doubtful; see the notes after them.", "structure": {"cell": {"a": 9.036, "b": 4.224, "c": 5.2, "beta": 125.55}, "sites": [["V", "2a", 0, 0, 0], ["Cr", "2a", 0.0007, 0, 0.5005], ["Cr", "2a", 0.3338, 0, 0.9974], ["Cr", "2a", 0.3327, 0, 0.4946], ["Mn", "2a", 0.6649, 0, 0.9997], ["Mn", "2a", 0.6685, 0, 0.5032]], "relaxed_in": "r²SCAN", "starting_structure": "a calculated one from the Alexandria database"}, "values": {"magnetic_order": "antiferromagnetic", "kind_of_order_is_decided_in_this_method": true, "net_moment_μB_per_formula_unit": 0.0, "site_moments_μB": {"V": [1.88, -1.88], "Cr1": [2.66, -2.66], "Cr2": [2.64, -2.64], "Cr3": [2.72, -2.72], "Mn1": [3.21, -3.21], "Mn2": [3.34, -3.34]}, "list_of_orders": [{"order": "the ground state's order (spins opposed in all of the Mn2–V pairs at 2.58 Å, all of the Cr3–V pairs at 2.58 Å, all of the Mn1–V pairs at 2.59 Å, all of the Cr2–V pairs at 2.59 Å and all of the Cr2–Cr3 pairs at 2.59 Å)", "energy_meV_per_magnetic_atom": -290}, {"order": "spins opposed in none of the Mn2–V pairs at 2.58 Å, none of the Cr3–V pairs at 2.58 Å, all of the Mn1–V pairs at 2.59 Å, all of the Cr2–V pairs at 2.59 Å and all of the Cr2–Cr3 pairs at 2.59 Å (1.5 μB on V)", "energy_meV_per_magnetic_atom": -40}, {"order": "spins opposed in all of the Mn2–V pairs at 2.58 Å, all of the Cr3–V pairs at 2.58 Å, all of the Mn1–V pairs at 2.59 Å, none of the Cr2–V pairs at 2.59 Å and all of the Cr2–Cr3 pairs at 2.59 Å (1.3 μB on V)", "energy_meV_per_magnetic_atom": 0}, {"order": "Cr opposed to V and Mn (spins opposed in none of the Mn2–V pairs at 2.58 Å, all of the Cr3–V pairs at 2.58 Å, none of the Mn1–V pairs at 2.59 Å, all of the Cr2–V pairs at 2.59 Å and none of the Cr2–Cr3 pairs at 2.59 Å)", "energy_meV_per_magnetic_atom": 84}]}, "ground_state": {"method": "r²SCAN", "program": "dft", "energy_above_hull_meV_per_atom": 71}, "notes_on_the_results": {"notes": ["By their coarse meshes of k-points, the list's energies can be several meV off.", "Spins are opposed in all of the Mn2–V pairs at 2.58 Å and in all of the Cr3–V pairs at 2.58 Å. The spins form alternating (011) layers, 1.5 Å apart.", "This is the lowest state found from 58 collinear starts. The list's distances and energies, per V or Cr or Mn atom, are from rougher runs with fewer k-points, on one structure close to the final one. With the two compared states relaxed and with the full k-points, this state lies 231 meV per V or Cr or Mn atom below the state whose large Mn spins are parallel. The list leaves out further states, from +1.4 up.", "In the relaxed state with parallel spins, an ion's moment is under half of its size here, so that difference isn't a coupling of the spins."]}}